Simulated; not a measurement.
{"formula": "Li2MnSbSe4", "space_group": "P2/m", "property": "magnetic ground state among collinear orders", "method": {"name": "r²SCAN", "program": "dft", "known_error": "On metals of V to Ni other than oxides and halides in our tests, it told rightly whether a magnet has a net moment or is an antiferromagnet in 82 of 96, made strong magnets' net moments 14% too large on average, and gave moments to 13 of 22 that have no magnetic order. Its competing phases and elements may have used any of our builds. Put on one zero, their energies agreed within 0.13 meV per atom in nine of ten, but about one magnetic run in fifty ended in another state."}, "notes": ["The moments are spins alone, and a site's is that within a sphere whose radius is about 0.4 of its atom's shortest bond.", "A label such as Se1 counts that element's sites, in the structure's order.", "The values with spin–orbit coupling rest on a further run, with no atom moved and the spins started along c. All the others leave it out.", "The polarisation is averaged over about 0.1 eV.", "Moments that are too large can reverse the polarisation's sign, as they do in iron.", "In our tests r²SCAN made most magnetic metals' net moments too large, a few by over half. A weak moment can be several times too large, and even a large one may not be real.", "Without a U, r²SCAN can turn an insulating sulfide or selenide with moments into a metal, as r²SCAN did GaV₄S₈ in our tests, though most such metals had no gap in HSE06 either."], "caution": "Some of these results are doubtful; see the notes after them.", "structure": {"cell": {"a": 6.787, "b": 3.852, "c": 6.858, "beta": 109.87}, "sites": [["Li", "1a", 0, 0, 0], ["Li", "1e", 0.5, 0.5, 0], ["Mn", "1f", 0, 0.5, 0.5], ["Sb", "1g", 0.5, 0, 0.5], ["Se", "2m", 0.2314, 0, 0.7321], ["Se", "2n", 0.2413, 0.5, 0.2424]], "relaxed_in": "r²SCAN", "starting_structure": "a calculated one from the Alexandria database"}, "values": {"magnetic_order": "ferromagnetic", "kind_of_order_is_decided_in_this_method": true, "net_moment_μB_per_formula_unit": 4.24, "magnetisation_T": 0.29, "site_moments_μB": {"Mn": 4.22, "Se1": -0.07}, "spin_polarisation_at_fermi_level_percent": 52, "with_spin_orbit": {"sizes_of_spin_moments_μB": {"Mn": 4.22}, "net_spin_moment_μB_per_formula_unit": 4.22}, "without_it_on_the_same_k_points": {"sizes_of_spin_moments_μB": {"Mn": 4.22}, "net_spin_moment_μB_per_formula_unit": 4.21}, "list_of_orders": [{"order": "parallel spins", "energy_meV_per_magnetic_atom": 0}, {"order": "spins opposed in none of the Mn–Mn pairs at 3.85 Å, none at 6.79 Å and half at 6.86 Å", "energy_meV_per_magnetic_atom": 11.7}, {"order": "spins opposed in all of the Mn–Mn pairs at 3.85 Å, none at 6.79 Å and none at 6.86 Å", "energy_meV_per_magnetic_atom": 16.4}, {"order": "spins opposed in all of the Mn–Mn pairs at 3.85 Å, none at 6.79 Å and all at 6.86 Å", "energy_meV_per_magnetic_atom": 17.9}]}, "ground_state": {"method": "r²SCAN", "program": "dft", "energy_above_hull_meV_per_atom": 33}, "notes_on_the_results": {"notes": ["By their coarse meshes of k-points, the list's energies can be several meV off.", "This is the lowest state found from nine collinear starts. The list's distances and energies, per Mn, are from rougher runs with fewer k-points, on the structure relaxed from parallel spins. With the two compared states relaxed and with the full k-points, the best other state of short period (spins opposed in all of the pairs at 3.85 Å, none at 6.79 Å and none at 6.86 Å) lies 15.9 meV per Mn higher. An order that turns over less often, as with two layers up and two down, or unevenly, as with one spin in four, lies closer to parallel spins, at +10.9 meV per Mn with the full k-points, but isn't counted as the best other state. The list leaves out further states, from +19.2 up.", "By our own fit to the orders' energies, the couplings compete. So a non-collinear order, which this search leaves out, may be lower.", "It isn't a half-metal: the minority spin has a gap of 1.51 eV, but the Fermi level lies 0.25 eV below it."]}}